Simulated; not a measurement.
{"formula": "Ba3Sb2O", "space_group": "Pbam", "property": "point defect", "of": {"defect": "Cl on O's site"}, "method": {"name": "DD-RSH-CAM supercell at one k-point, with the atoms held where r²SCAN+rVV10 left them after a search in PBEsol, and corrected for its size", "program": "Our DFT code for the hybrid's energies, with VASP 6.6.1 for the search and the defect's orbitals, our DFT code for the band gap and the permittivities, and pydefect 0.10.1 for the correction", "known_error": "Seventeen donors' levels were 0.19 eV from measured ones on average, but the six deeper than 0.1 eV were 0.4 off and the worst 1.7. Those checks against measurement, and any on this hybrid's levels in the notes, took its energies from VASP, and weren't repeated with our DFT code's, which are used here."}, "notes": ["Charges from +1 to −1 were calculated, in a supercell of 48 atoms whose images lie 10.2 Å apart. There, at one mean-value k-point, away from Γ, VASP relaxed ten defect structures with PBEsol, and then, with r²SCAN+rVV10, the best at each charge that the defect held. A relaxation stops, often at its first step in the second functional, once it is predicted to gain under 4 meV more in the first or 8 meV in the second, and that gain is counted. One that runs out of steps may have up to 50 meV left. The size correction (after Kumagai and Oba) uses a static permittivity of 15.3 to 17.3 by axis.", "Only the nearest neighbours are listed, so longer bonds may be left out.", "In our tests on nine oxides of Zn, Cd or main-group metals, DD-RSH-CAM's gap was always wider than the measured one, by 0.7 eV on average. So this gap may be too wide, and levels may lie nearer one edge or both than is given.", "The remaining notes are on the crystal's structure and ground state.", "Without spin–orbit coupling, a narrow gap in r²SCAN+rVV10 of a compound of Sb, Te, Hg or Tl can be too wide as well as too narrow."], "caution": "Some of these results are doubtful; see the notes after them.", "structure": {"cell": {"a": 12.45, "b": 12.689, "c": 5.087}, "sites": [["Ba", "4g", 0.0289, 0.1734, 0], ["Ba", "4g", 0.1812, 0.5157, 0], ["Ba", "4h", 0.2445, 0.7391, 0.5], ["Sb", "4h", 0.0121, 0.3879, 0.5], ["Sb", "4h", 0.1121, 0.9785, 0.5], ["O", "4g", 0.2299, 0.1942, 0]], "relaxed_in": "r²SCAN+rVV10", "starting_structure": "a measured one from the Crystallography Open Database"}, "values": {"host_band_gap_eV": 1.11, "stable_charges": [1, 0], "further_charges_may_be_stable": true, "transition_levels": [{"charges": "+1/0", "above_valence_band_eV": 0.94, "below_conduction_band_eV": 0.18}]}, "ground_state": {"method": "r²SCAN+rVV10", "program": "our DFT code", "energy_above_hull_meV_per_atom": 0, "magnetic_order": "none"}, "notes_on_the_results": {"notes": ["VASP then ran DD-RSH-CAM on two of the defect's structures and on the perfect cell, with the atoms held. Those are the states that were stable in r²SCAN or might become so, and the hybrid hasn't tested any other charge. The valence-band top is the perfect cell's highest level, moved by r²SCAN's step from its k-point to the true top, and the gap of 1.1 eV is DD-RSH-CAM's by our DFT code. These values leave out spin–orbit coupling, which narrows the ground state's gap by 0.05 eV. DD-RSH-CAM's share of exact exchange falls from 100% at short range to 13% at long range, which is the inverse of the crystal's electronic permittivity, and is half way between at 0.4 Å. Our DFT code then ran each of VASP's DD-RSH-CAM supercells again, with its own PAW files, starting from VASP's spins, and sought no other spin. The hybrid's energies and forces, the potentials for its size corrections and the perfect cell's levels are all our DFT code's. VASP's runs give only the shapes and heights of the defect's orbitals, which decide whether a state counts, and the atoms' shares of the spin.", "As the Fermi level rises through the gap, the defect's charge goes from +1 to 0. (+1/0) lies 0.94 eV above the valence-band top and 0.18 eV below the conduction-band bottom. No negative state was found to be stable in the gap (but no starting structure put a second electron into the first one's distortion).", "Counting from the valence-band top, the study from r²SCAN+rVV10's energies, in HSE06's gap of 1.0 eV, has (+1/0) at 0.68 eV. That puts (+1/0) 0.27 eV below HSE06's conduction-band bottom. That study's energy at a charge of 0 isn't plain r²SCAN's, whose self-interaction tends to spread a carrier. The trapped electron's energy is taken from its orbital, as calculated in the same structure without that carrier. Not all of that study's levels are settled. That study's figures are by VASP.", "At a charge of +1, it has 5 Ba at 2.93 to 3.54 Å, where O had 4 Ba at 2.52 to 2.63 Å, and lies 0.6 Å off the site. At a charge of 0, with one unpaired electron and 64% of the atoms' spin on two Sb, it has 5 Ba at 2.92 to 3.56 Å, where O had 4 Ba at 2.52 to 2.63 Å, and lies 0.6 Å off the site.", "At a charge of −1 the extra electrons spread widely from each of the search's usual starting structures that settled in PBEsol, whose conduction band lies too low. So four distorted starting structures were relaxed again at a k-point where that band lies 0.11 eV higher. None gave a settled structure with those electrons localised in the gap. A DX centre isn't ruled out."]}, "run_times": {"this_property": ["Our DFT code, r²SCAN DFPT permittivity and Born charges with their ground state (24 atoms, 72 k-points, further k-points of its own for the field's response): 3.9 min on 16 vCPUs (AMD EPYC).", "Our DFT code, RPA@r²SCAN dielectric matrix at one q-point with its ground state (24 atoms, 2 k-points, 3,352 empty bands, 100 eV screening cutoff): 5.2 min on 16 vCPUs (AMD EPYC).", "Our DFT code, DD-RSH-CAM single point (24 atoms, 8 k-points): 2.2 min on 32 vCPUs (AMD EPYC).", "Our DFT code, DD-RSH-CAM's screened stand-in single point with band energies (24 atoms, 8 k-points, bands at 4 k-points): 3.6 min on 32 vCPUs (AMD EPYC).", "Our DFT code, r²SCAN single point (24 atoms, 12 k-points): 23 s on 4 vCPUs (AMD EPYC).", "Our DFT code, r²SCAN single point (24 atoms, 72 k-points): 17 s on 16 vCPUs (AMD EPYC).", "Our DFT code, r²SCAN single point with band energies, 4 runs (24 atoms, 32 k-points): from 22 s (bands at 34 k-points) to 46 s (bands at 67 k-points) on 16 vCPUs (AMD EPYC), summing to 1.9 min.", "Our DFT code, HSE06 single point with band energies (24 atoms, 8 k-points, bands at 4 k-points): 3.8 min on 32 vCPUs (AMD EPYC).", "Our DFT code, r²SCAN single point with band energies (24 atoms, 32 k-points, bands at 4 k-points): 16 s on 16 vCPUs (AMD EPYC).", "Our DFT code, r²SCAN DFPT Γ-point phonons, permittivity and Born charges with their ground state (24 atoms, 72 k-points, further k-points of its own for the field's response): 7.5 min on 16 vCPUs (AMD EPYC).", "pydefect, finite-size charge corrections, 21 runs: 2 to 3 s each on 4 vCPUs, summing to 49 s.", "Our DFT code, DD-RSH-CAM single point of a supercell, 3 runs (48 atoms, 1 k-point): from 5.8 min to 10 min on 4 vCPUs (Intel Xeon), summing to 26 min.", "Its runs, timed or not, include those on the perfect crystal, and the semilocal search for the defect's structures."]}}